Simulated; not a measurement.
{"molecule": "FeOBr2", "what": "The cross section and rate for the ionisation of dibromooxoiron by electrons, with its polarisability, in the gas", "formula": "Br2FeO", "about": "Each species is calculated as one molecule in vacuum, in its lowest form found. Molecules are chosen to fill series, and some have never been made.", "series": ["The ions of MOBr2, in the gas", "The ions of Fe(O)X2, in the gas", "The ions of FeOBrₙ, in the gas"], "method": {"structure": "The lowest form found of the neutral, a quintet, from starts that the learned potential OrbMol-v2 proposed. It was relaxed in ωB97X-D3(BJ), in PySCF.", "cross_section": "The binary-encounter-Bethe (BEB) model of Kim and Rudd (Phys. Rev. A 50, 3954), a formula with no fitted constant, on the binding and kinetic energies of Hartree–Fock orbitals from PySCF 2.15.1. Those are in def2-TZVP. The level with the largest share (51%) of the orbital that ωB97X-D3(BJ)'s ion lacks is moved to ωB97M-V's vertical ionisation energy, as is any that lies above that, and the others keep Hartree–Fock's energies, which are often too deep. The rates depend strongly on those levels, so they're rougher than the peak. It's the total over all the ions that a collision gives, but leaves out excitation followed by autoionisation. Orbitals of like energies are listed together. Atoms beyond Ne have that basis uncontracted, and SBKJC core potentials, after Huo and Kim (Chem. Phys. Lett. 319, 576). Ionisation from those cores is left out.", "on_G₀W₀'s_levels": "The same sum, on ωB97X-D3(BJ)'s orbitals in that basis, with their binding energies from PySCF's G₀W₀ (density-fitted, by analytic continuation), and with no level moved. Each estimates a band of the photoelectron spectrum, without spin–orbit coupling, though beyond about 20 eV a real band often breaks up into satellites. Levels that DFT puts deeper than 40 eV only keep DFT's energies, and are marked so. A level's make-up is Löwdin's, in the free atoms' orbitals. Each spin has levels of its own, which only roughly stand for the ion's multiplets.", "dipole_and_polarisability": "ωB97M-V without its VV10 term, in PySCF, with all electrons in x2c-TZVPPall and diffuse functions. The polarisability is the electronic part alone, from the dipole in small static fields."}, "checks_against_measurements": ["On 1 measured peak cross section of a transition metal's compound, BEB on Hartree–Fock's levels is off by 0.30 Å² (2.0%), but that is too few to judge. BEB on G₀W₀'s levels is off by 9.7%.", "The rates, and the cross sections away from the peak, aren't checked.", "On 23 measured first photoelectron bands of transition metals' compounds (mostly closed shells), G₀W₀ is off by a mean of 0.25 eV (2.6%) and at most 0.7 eV, which passes the limit of 5% that was set beforehand. Their deeper levels aren't checked.", "On 16 measured polarisabilities (of hydrides, halides, three metallocenes and OsO4), ωB97M-V is off by a mean of 0.31 Å³ (3.6%), which passes the limit of 6% that was set beforehand, as do its trends. It had no case like this one, so this counts as unchecked."], "doubts": ["Some of these results are doubtful; see the notes after them."], "vertical_ionisation_energy_eV": {"ωB97M-V": 10.53, "PBE0-D3(BJ)": 10.25, "r²SCAN-D4": 9.83, "B2GP-PLYP-D3(BJ)": 10.42, "CCSD(T)": 10.34}, "Hartree–Fock_orbitals_[binding_eV,kinetic_eV,electrons]": [[11.4, 21.5, 1], [11.7, 20.8, 2], [12.0, 18.1, 2], [12.0, 20.8, 3], [12.3, 35.0, 1], [13.2, 25.3, 1], [14.1, 23.1, 1], [14.4, 25.4, 1], [15.3, 69.8, 1], [15.6, 64.5, 1, "moved to the ionisation energy"], [15.9, 61.4, 2], [19.8, 76.8, 1], [24.2, 189.5, 1], [25.5, 202.3, 2], [25.8, 185.3, 1], [26.1, 205.0, 1], [28.2, 14.2, 2], [28.4, 31.8, 1], [28.8, 35.7, 1], [34.8, 89.5, 1], [37.1, 85.0, 1], [74.0, 102.9, 3], [89.2, 107.3, 3], [115.9, 56.1, 1], [128.8, 57.6, 1], [561.3, 794.5, 2]], "BEB_cross_section_Å²": {"12 eV": 0.121, "15 eV": 1.78, "20 eV": 4.61, "30 eV": 8.1, "50 eV": 10.9, "70 eV": 11.4, "100 eV": 11.0, "200 eV": 8.77, "500 eV": 5.25, "1000 eV": 3.23}, "its_peak": {"eV": 71, "Å²": 11.4}, "BEB_rate_coefficient_for_Maxwellian_electrons_m³_per_s": {"kT = 2 eV": {"with_the_methods'_highest_and_lowest_ionisation_energies": [2.4e-16]}, "kT = 3 eV": {"with_the_methods'_highest_and_lowest_ionisation_energies": [2.3e-15]}, "kT = 10 eV": {"with_the_methods'_highest_and_lowest_ionisation_energies": [8.3e-14]}}, "on_G₀W₀'s_levels": {"G₀W₀_levels_[binding_eV,kinetic_eV,electrons,make-up]": [[10.7, 57.9, 1, "80% Br 4p"], [10.8, 28.3, 1, "86% Br 4p"], [11.0, 37.7, 1, "79% Br 4p"], [11.1, 30.5, 1, "97% Br 4p"], [11.3, 19.1, 1, "95% Br 4p"], [11.4, 38.0, 1, "84% Br 4p"], [11.5, 33.8, 1, "83% Br 4p"], [11.6, 20.0, 1, "94% Br 4p"], [11.6, 23.7, 1, "88% Br 4p"], [12.3, 26.0, 1, "86% Br 4p"], [12.6, 89.3, 1, "68% O 2p"], [13.0, 94.0, 1, "59% O 2p, 40% Fe 3d"], [13.1, 41.4, 1, "62% Br 4p"], [13.1, 62.5, 1, "56% O 2p, 35% Br 4p"], [13.4, 33.9, 1, "73% Br 4p"], [13.4, 82.2, 1, "45% O 2p, 39% Fe 3d"], [14.5, 94.7, 1, "68% O 2p, 25% Fe 3d"], [15.6, 136.1, 1, "58% Fe 3d, 28% O 2p"], [15.7, 187.3, 2, "92% Fe 3d"], [16.3, 162.2, 2, "79% Fe 3d"], [24.3, 15.3, 4, "93% Br 4s"], [28.8, 85.2, 1, "87% O 2s"], [29.9, 87.2, 1, "87% O 2s"], [65.6, 102.9, 3, "99% Fe 3p", "DFT's"], [70.7, 105.1, 3, "100% Fe 3p", "DFT's"], [101.2, 55.9, 1, "98% Fe 3s", "DFT's"], [105.9, 56.7, 1, "99% Fe 3s", "DFT's"], [525.1, 793.9, 2, "100% O 1s", "DFT's"]], "BEB_cross_section_Å²": {"12 eV": 0.356, "15 eV": 2.15, "20 eV": 5.1, "30 eV": 8.89, "50 eV": 12.0, "70 eV": 12.6, "100 eV": 12.3, "200 eV": 10.0, "500 eV": 6.1, "1000 eV": 3.76}, "its_peak": {"eV": 75, "Å²": 12.6}, "BEB_rate_coefficient_for_Maxwellian_electrons_m³_per_s": {"kT = 2 eV": 2.9e-16, "kT = 3 eV": 2.6e-15, "kT = 5 eV": 1.8e-14, "kT = 10 eV": 9.1e-14}, "agreement": "Its first level, at 10.74 eV, is 2% above ωB97M-V's vertical ionisation energy without its spin–orbit shift. Its peak is 11% above that on Hartree–Fock's levels, and its rate at kT = 3 eV is 19% above theirs."}, "in_ωB97M-V": {"dipole_moment_D": 0.9, "mean_polarisability_Å³": 12.6}, "atoms_in_ωB97X-D3(BJ)_Å": "Fe 0.000 0.000 0.000; O -0.295 -1.535 0.198; Br -0.842 1.153 1.741; Br 1.122 0.300 -1.928", "notes_on_the_results": {"doubts": ["Hartree–Fock's electronic state is only partly like DFT's, so the sum on its levels is rougher than usual.", "In the reference determinant of B2GP-PLYP-D3(BJ), FeOBr2 is a mixture of spins (⟨S²⟩ is 6.63, against 6.00 for a pure quintet), which makes B2GP-PLYP-D3(BJ) less sure.", "In ωB97M-V, FeOBr2⁺ at the neutral's structure is a mixture of spins (⟨S²⟩ is 4.38, against 3.75 for a pure quartet), and no energy is corrected for that."]}, "run_times": ["ωB97X-D3(BJ) relaxations of a neutral species, with its vibrations, and its single points in four functionals and with spin–orbit coupling, and its ions at that structure, its Hartree–Fock orbitals and its dipole in small fields, in PySCF (4 atoms): 3,217 s on 4 vCPUs (AMD EPYC).", "ωB97X-D3(BJ) single points of a neutral and its cation, with the neutral's Hartree–Fock orbitals and G0W0 levels, in PySCF (4 atoms): 145 s on 4 vCPUs (AMD EPYC)."]}